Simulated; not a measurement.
{"property": "capture of carriers at a defect's level", "host": "monoclinic ZrO₂", "formula": "ZrO2", "space_group": "P2_1/c", "defect": "Li on a site of Zr", "symbol": "Li_Zr", "level": "(-1/-2)", "series": ["Capture at the levels of Li_Zr in monoclinic ZrO₂", "Capture at the (-1/-2) level of Li_Zr in monoclinic ZrO₂, alone and with a neighbouring defect", "Capture at the (-1/-2) level of defects on a site of Zr in monoclinic ZrO₂", "Capture at the (-1/-2) level of Li on a cation's site, in several hosts"], "method": "Every value is calculated by DFT, and not measured, in our plane-wave PAW DFT code. Each is under its method's name: the screened hybrid HSE06; DD-r²SCAN, which is r²SCAN with a share of 1/ε∞ = 0.206 of unscreened exact exchange; the middle-range hybrid HISS; or plain r²SCAN, whose gap is too narrow. The cell has 144 sites, on r²SCAN's lattice, with one mean-value k-point and smooth cutoffs centred on 510 eV (HSE06 and HISS) and 540 eV (DD-r²SCAN and r²SCAN). Each charge's start came from a search of many sites, shapes and spins in r²SCAN and HSE06. HSE06 relaxed those starts. To find two states that a downhill path joins, one charge's structure is then given the other charge and relaxed. Each method relaxed both states at those spins, and followed each along the line through the minima, with closed shells kept unpolarised. Lower electronic states were searched for at both minima's structures, and not at the other points. The points take a looser SCF tolerance than the default, which moved a test's energy by under 0.2 meV. Where the carrier leaves its orbital on the defect, the difference of the two curves is extended as a straight line. Levels have Kumagai and Oba's correction (Phys. Rev. B 89, 195205), and count from that method's own band edges. The ions beyond the cell are added, as a second vibration that a point charge displaces, to the relaxation energies, Huang–Rhys factors, light, barriers and cross-sections. Cross-sections follow Alkauskas, Yan and Van de Walle (Phys. Rev. B 90, 075202), on each method's anharmonic curves. All take HSE06's electron–phonon coupling with the bands within 26 meV of the edge, uncorrected for the cell's charge, and a point charge's Sommerfeld factor at HSE06's harmonic mean mass. That analysis is by our own code. There is no spin–orbit coupling, dispersion term, vibrational entropy or narrowing of the gap by vibrations.", "lab_check": {"result": "This kind missed most of the marks that were set before it was compared with measurements. Only its levels passed. The figures are HSE06's, mostly for Si, Ge and GaN, and no gate oxide or silicon nitride was checked.", "levels": "Passed in HSE06 and DD-r²SCAN, and missed in the other two. 55 of 57 were found, and missed by 0.13 eV on average (10% of the gap), and by up to 0.67. DD-r²SCAN's missed by 0.13, HISS's by 0.18 and r²SCAN's by 0.28. Differences within a host missed by 0.14 eV, which is 90% of their mean size, though those over 0.2 eV had the right sign in 93% of pairs. The only three in oxides (Ga₂O₃ and ZnO) were all about 0.4 eV too shallow (34 to 71% of their depth). HSE06's gaps of GaN and AlN are 8% too narrow, and the other hybrids' 5 to 16% too wide. Oxides' gaps may be further off.", "relaxation_energies": "Missed. 20 were too large by 0.17 eV on average (53% of the measured mean), as an offset and not a factor, and the other hybrids' were larger still. In GaN about 0.07 eV of that comes from how the measured ones are defined. Changes within a host were good to 28%, and those over 0.1 eV had the right sign in 96% of pairs. Ten phonon energies were 37% too low, largely as they leave out the ions beyond the cell.", "light": "Missed. All 16 energies were too low, by 0.45 eV on average (17%; DD-r²SCAN's missed by 12% and HISS's by 11%) and by up to 1.3 in ZnO, though changes over 0.2 eV within a host all had the right sign. Ten widths in GaN were within 11% on average, but their order was unreliable.", "cross_sections": "Missed badly. 30 of 44 got a value. The 16 that release under three times their relaxation energy were off by a median factor of 10, and by up to 10⁵. The other 14 were off by a median factor of about 6,000, and by up to 10¹⁰ or more, nearly all too low, as were all 7 at attractive centres.", "barriers": "Missed. The cross-sections' own had a value for only 11, which missed by 0.02 eV on average, or as much as their size. Of the 16 classical barriers on the curves, 8 were under 0.1 eV, and the rest were 0.12 to 2.3 eV. So a high barrier or a small cross-section here doesn't show that the real capture is slow."}, "known_error": "A random sample, of 69 levels of 25 defects, was repeated in HSE06 in a cell about twice as large, at one k-point. In gaps over 2 eV the levels moved by 0.3% of the gap on average, the relaxation energies by 1.5% of their mean and the barriers by 5% of theirs. In narrower gaps those were 1.3%, 7% and 27%, the last mostly in a few cases. Cross-sections typically moved under twofold, but at worst by over 10⁵ (in Ge). By the later, fuller set of those repeats, about one in nine distances between the minima, and one in seven Huang–Rhys factors, moved by 10% or more. Searching 26 crossings in all coordinates changed their barriers by about 20% of their mean, and lowered 5 by over 0.1 eV. In a small cell, VASP's HSE06 repeated 172 sums of the two relaxation energies to 0.3% of their mean in the wider gaps, and to 0.5% in the narrower. In one more it ended in another electronic state, and was 55% higher. A barrier that rests on an extended curve is rough. Searching 47 defects again, with three times the random moves, found a state that was over 0.1 eV lower at 5 of their 154 stable charges (3%), all in oxides.", "definitions": "Q is the mass-weighted distance along the straight line from the higher charge's minimum (x = 0) to the lower's (x = 1). A charge's relaxation energy is its energy at the other's structure above its own minimum. Its phonon energy is from the cell's curvature along Q about that minimum, and its Huang–Rhys factor counts the phonons in its relaxation. A barrier on the curves is the least classical energy at which the two states meet, with the carrier at its band's edge. Tunnelling or a crossing off the line can make a real activation energy far lower, and a repulsive centre's field adds to it. Marcus's is (released − λ)²/4λ, for the mean relaxation energy λ, where the two are within twofold. A capture is inverted if it releases more than the final charge's relaxation energy. Light's energies are vertical ones, between the level and that band's edge. They're given where they lie in the gap and both charges keep the carrier on the defect, and don't show that it glows. A width is at half height, for a Gaussian. It takes one vibration along the line for all those in the cell, and so is narrower than they would give wherever soft and stiff ones both take part. A cross-section is for direct capture by many phonons alone, into one final structure, and is the coefficient over √(3kT/m), with the density-of-states mass. It leaves out capture through excited or hydrogen-like states, other vibrations, Auger capture and light, so a real one can be far larger. The carrier is taken to be in its band, though many oxides trap holes by themselves. A host's atom between the sites, with an empty site beside it, has sometimes just swung aside by about 1 Å, with its bonds whole. A small v is a vacancy.", "notes_with_values_in_HSE06_unless_they_name_another_method": ["In this host HSE06 traps a hole with no defect, about 0.18 eV from its band's edge. So a defect binds one only by as much as its level is deeper than that.", "Some of these results are doubtful; see the notes after them."], "band_gap_eV": {"HSE06": 5.29, "DD-r²SCAN": 6.01, "HISS": 6.14, "r²SCAN": 4.15}, "level_above_valence_band_eV": {"HSE06": 2.13, "DD-r²SCAN": 2.26, "HISS": 2.62, "r²SCAN": 1.17}, "distance_between_the_minima_u½Å": {"HSE06": 6.28, "DD-r²SCAN": 6.22, "HISS": 6.14, "r²SCAN": 6.42}, "longest_move_of_an_atom_Å": {"HSE06": 0.9, "DD-r²SCAN": 0.88, "HISS": 0.85, "r²SCAN": 1.02}, "part_of_each_relaxation_energy_from_ions_beyond_the_cell_eV": 0.27, "states": [{"charge": -1, "net_spin_μB": 0, "structure_in_HSE06": "One Li lies 0.39 Å from a 7-fold site of Zr, with 5 O at 1.94 to 2.33 Å. Of the host's other atoms, these have drawn together: O–O from 2.80 to 1.45 Å. Of the host's other atoms, these have drawn apart: Zr–O from 2.16 to 3.01 Å.", "relaxation_is_a_rough_one_from_an_extended_curve_in": "HSE06 and DD-r²SCAN", "relaxation_energy_eV": {"HSE06": 3.04, "DD-r²SCAN": 3.05, "HISS": 3.75, "r²SCAN": 1.66}, "phonon_energy_meV": {"HSE06": 104, "DD-r²SCAN": 102, "HISS": 109, "r²SCAN": 94}, "Huang_Rhys_factor": {"HSE06": 30.0, "DD-r²SCAN": 30.0, "HISS": 35.0, "r²SCAN": 18.0}}, {"charge": -2, "net_spin_μB": 1, "structure_in_HSE06": "One Li lies 0.46 Å from a 7-fold site of Zr, with 4 O at 1.93 to 2.47 Å.", "relaxation_is_a_rough_one_from_an_extended_curve_in": "HSE06, DD-r²SCAN, HISS and r²SCAN", "relaxation_energy_eV": {"HSE06": 3.99, "DD-r²SCAN": 4.2, "HISS": 4.54, "r²SCAN": 3.66}, "phonon_energy_meV": {"HSE06": 37, "DD-r²SCAN": 38, "HISS": 40, "r²SCAN": 33}, "Huang_Rhys_factor": {"HSE06": 100.0, "DD-r²SCAN": 110.0, "HISS": 110.0, "r²SCAN": 110.0}}], "electron_capture": {"reaction": "Li_Zr(-1) + e⁻ → Li_Zr(-2)", "centre": "repulsive", "energy_released_eV": {"HSE06": 3.16, "DD-r²SCAN": 3.75, "HISS": 3.52, "r²SCAN": 2.98}, "barrier_rests_on_an_extended_curve_in": "HSE06, DD-r²SCAN, HISS and r²SCAN", "barrier_on_the_curves_eV": {"HSE06": 0.09, "DD-r²SCAN": 0.02, "r²SCAN": 0.06}, "Marcus's_barrier_eV": {"HSE06": 0.01, "DD-r²SCAN": 0.0, "HISS": 0.02}, "no_cross_section": "No usable electron–phonon coupling was obtained."}, "hole_capture": {"reaction": "Li_Zr(-2) + h⁺ → Li_Zr(-1)", "centre": "attractive", "energy_released_eV": {"HSE06": 2.13, "DD-r²SCAN": 2.26, "HISS": 2.62, "r²SCAN": 1.17}, "barrier_rests_on_an_extended_curve_in": "HSE06 and r²SCAN", "Marcus's_barrier_eV": {"HSE06": 0.14, "DD-r²SCAN": 0.13, "HISS": 0.14}, "no_cross_section": "No usable electron–phonon coupling was obtained."}, "agreement_between_methods": {"the_level_lies": {"in the gap's lower half": "HSE06, DD-r²SCAN, HISS and r²SCAN"}, "the_lower_barrier_on_the_curves_is": {"the electron's": "HSE06, DD-r²SCAN, HISS and r²SCAN"}, "the_electron's_capture_is": {"not inverted": "HSE06, DD-r²SCAN, HISS and r²SCAN"}, "the_hole's_capture_is": {"not inverted": "HSE06, DD-r²SCAN, HISS and r²SCAN"}, "range_of_λ_among_the_hybrids_as_percent_of_its_mean": 17}, "atoms_in_HSE06": {"orbital_that_takes_the_carrier": "By Löwdin's projections at x = 0.5 and one k-point, which can make like atoms differ, it has 41% on O5 (mostly p), 32% on O3 (mostly p) and 7% on O8 (mostly p), and 4% on the half of the atoms that is furthest from the defect.", "bonds_and_near_distances_that_change_most_Å_from_-1_to_-2": ["O5–O3 1.451 → 3.112", "Zr1–O3 3.010 → 2.064", "Zr3–O5 3.009 → 3.892", "O4–Li1 2.237 → 2.625", "O5–Li1 2.325 → 2.708", "Zr3–O3 2.170 → 1.963"], "columns": "atom | place at x = 0, in Å from the defect's middle | move to x = 1, in Å | moments at x = 0 and 1, in μB | Bader charges likewise", "nearest_atoms": ["Li1 | 0.00 0.00 0.00 | 0.16 -0.18 -0.25 | 0.00 0.01 | 0.91 0.91", "O1 | 1.68 0.86 0.45 | 0.02 -0.10 0.01 | 0.00 0.03 | -1.31 -1.32", "O2 | -0.82 1.19 -1.42 | 0.02 -0.01 -0.01 | 0.00 0.00 | -1.38 -1.39", "O3 | 1.06 -1.80 0.14 | 0.04 -0.12 -0.81 | 0.00 0.01 | -0.73 -1.32", "O4 | -1.29 1.26 1.33 | -0.01 0.04 0.01 | 0.00 0.00 | -1.37 -1.35", "O5 | 0.97 -1.45 1.54 | -0.31 0.42 0.73 | 0.00 0.76 | -0.77 -0.84", "O6 | -1.23 -1.53 -1.68 | -0.11 0.01 0.00 | 0.00 0.00 | -1.36 -1.37", "O7 | -1.75 -1.58 1.19 | 0.03 -0.01 0.00 | 0.00 0.03 | -1.36 -1.35", "Zr1 | 0.23 -2.58 -2.65 | 0.11 0.07 0.15 | 0.00 0.00 | 2.70 2.71", "Zr2 | -0.58 -2.58 2.65 | -0.06 -0.03 0.06 | 0.00 0.00 | 2.73 2.72", "Zr3 | 2.83 -2.99 -0.24 | -0.09 0.04 -0.14 | 0.00 0.00 | 2.72 2.70", "O8 | 0.35 -1.70 4.36 | -0.08 -0.13 0.17 | 0.00 0.13 | -1.35 -1.28"]}, "curves_in_HSE06": {"columns": "x | Q in u½Å | the cell's energy in eV above its own minimum, of Li_Zr(-1) | of Li_Zr(-2). Brackets mark a point that the curve leaves out, as one charge's electrons are changing their state there or before it, and a dash one that wasn't obtained.", "points": ["-0.20 | -1.23 | 2.665 | –", "-0.15 | -0.97 | 1.449 | –", "-0.11 | -0.69 | 0.622 | –", "-0.08 | -0.51 | 0.309 | (3.747)", "0.00 | 0.00 | 0.000 | (3.311)", "0.12 | 0.79 | 0.403 | 2.308", "0.25 | 1.57 | 1.154 | 1.386", "0.38 | 2.36 | 1.870 | 0.902", "0.50 | 3.14 | 2.385 | 0.657", "0.62 | 3.93 | 2.620 | 0.478", "0.75 | 4.71 | 2.654 | 0.276", "0.88 | 5.50 | (2.621) | 0.084", "1.00 | 6.28 | (2.619) | 0.000", "1.17 | 7.34 | (2.852) | 0.226", "1.27 | 7.95 | (3.245) | 0.642", "1.37 | 8.62 | (4.019) | 1.451", "1.47 | 9.23 | (5.188) | 2.659"]}, "host_crystal": {"primitive_cell_Å": ["5.1534 0.0000 -0.0098", "0.0000 5.2249 0.0000", "-0.8617 0.0000 5.2606"], "supercell_matrix": [[-1, -2, -1], [1, -2, 1], [-2, 1, 1]], "nearest_image_Å": 12.5, "means_over_directions_in_r²SCAN": {"optical_permittivity": 4.86, "static_permittivity": 20.1, "mean_longitudinal_optical_phonon_meV": 87}, "masses_of_one_band_and_valley_in_HSE06": {"electron": {"density_of_states": 3.1, "harmonic_mean": 1.4}, "hole": {"density_of_states": 3.3, "harmonic_mean": 2.6}}}, "notes_on_the_results": {"notes_with_values_in_HSE06_unless_they_name_another_method": ["At the other charge's structure Li_Zr(-1) has a lower electronic state than the one whose values are given: by 1.33 eV in HISS (net spin 2 μB) and 0.46 eV in r²SCAN (net spin 2 μB).", "Li_Zr(-2) is never the lowest charge (a negative U), by at least 0.40 eV: -1 and -3 are equal at 1.71 eV from the valence band's edge.", "In HSE06, DD-r²SCAN and HISS an atom moves by over 0.6 Å, so one straight vibration describes the change only roughly.", "In r²SCAN the relaxation energy of Li_Zr(-1) is from a calculated point that the curves leave out, where the carrier has partly spread. The extended curve passes above it, at 1.95 eV, since the spreading lowers that point and the extension can overshoot, so the hole's barrier is rough.", "In r²SCAN a curve has a hump between the minima, so the straight line is a poor path, and its barriers, phonon energies and cross-sections may be far off."]}, "run_times": ["HSE06 relaxation and search for lower electronic states in our DFT code, 3 runs (144 atoms): 25 to 62 s each on one H200.", "HSE06 in our DFT code: both charges' relaxations, the points of both curves, and the searches for lower electronic states (144 atoms): 258 s on one H200.", "HSE06 relaxation of the perfect supercell, and band edges in the primitive cell, in our DFT code (144 atoms): 16 s on one H200.", "HSE06 electron–phonon couplings with the band edges in our DFT code (144 atoms): 48 s on one H200.", "DD-r²SCAN in our DFT code: both charges' relaxations, the points of both curves, and the searches for lower electronic states (144 atoms): 363 s on one H200.", "DD-r²SCAN relaxation of the perfect supercell, and band edges in the primitive cell, in our DFT code (144 atoms): 24 s on one H200.", "HISS in our DFT code: both charges' relaxations, the points of both curves, and the searches for lower electronic states (144 atoms): 379 s on one H200.", "HISS relaxation of the perfect supercell, and band edges in the primitive cell, in our DFT code (144 atoms): 33 s on one H200.", "r²SCAN in our DFT code: both charges' relaxations, the points of both curves, and the searches for lower electronic states (144 atoms): 1,771 s on 32 vCPUs (Intel Xeon).", "r²SCAN relaxation of the perfect supercell, and band edges in the primitive cell, in our DFT code (144 atoms): 12 s on 32 vCPUs (AMD EPYC)."]}